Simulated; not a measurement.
{"formula": "Al4SbAs3", "space_group": "P-43m", "property": "shifts of the vibrations at Γ with pressure", "method": {"name": "harmonic modes at Γ, from force constants by displacements in r²SCAN+rVV10, in cells with 2% less and more volume, with the shape and atoms relaxed", "program": "The DFT code, with our own scripts for the modes and their slopes", "known_error": "In our tests on 14 insulators without moments, half of 62 measured slopes, all under 10 cm⁻¹ per GPa, were met within 0.4, and nine in ten within 1.1."}, "notes": ["A Grüneisen parameter is −d ln ν/d ln V, and a slope is that times the frequency over the bulk modulus, both at zero pressure and 0 K.", "In our tests, two codes' Grüneisen parameters differed by up to 0.15 for lines above 170 cm⁻¹, and mostly by up to 0.4 for those from 90 to 150, and none under 90 was compared. For a line near 90 cm⁻¹ that pressure softens fast, they were −5.9 and −4.4.", "Polar modes are taken at their transverse frequencies.", "The values leave out spin–orbit coupling.", "The remaining notes are on the crystal's structure and ground state.", "Without spin–orbit coupling, a narrow gap in r²SCAN+rVV10 of a compound of Sb, Te, Hg or Tl can be too wide as well as too narrow.", "With spin–orbit coupling a gap in r²SCAN+rVV10 is usually too narrow, so it needn't be nearer the real one than the gap without."], "values": {"highest_mode_slope_cm-1_per_GPa": 4.6, "highest_mode_gruneisen_parameter": 0.82, "least_gruneisen_parameter_of_modes_from_50_cm-1": -1.4, "modes": [{"frequency_cm-1": 89, "symmetry": "T2", "allowed_in": "Raman and infrared", "gruneisen_parameter": -1.4, "slope_cm-1_per_GPa": -1.7, "kinetic_energy_and_motion": "Sb 45%, As 33%, Al 22%"}, {"frequency_cm-1": 98, "symmetry": "T1", "allowed_in": "neither Raman nor infrared", "gruneisen_parameter": -1.4, "slope_cm-1_per_GPa": -2.0, "kinetic_energy_and_motion": "As 73%, Al 27%"}, {"frequency_cm-1": 202, "symmetry": "T2", "allowed_in": "Raman and infrared", "gruneisen_parameter": 1.1, "slope_cm-1_per_GPa": 3.1, "kinetic_energy_and_motion": "As 85%"}, {"frequency_cm-1": 315, "symmetry": "T1", "allowed_in": "neither Raman nor infrared", "gruneisen_parameter": 1.78, "slope_cm-1_per_GPa": 7.9, "kinetic_energy_and_motion": "Al 73%, As 27%; stretches Al–As"}, {"frequency_cm-1": 323, "symmetry": "T2", "allowed_in": "Raman and infrared", "gruneisen_parameter": 1.61, "slope_cm-1_per_GPa": 7.3, "kinetic_energy_and_motion": "Al 77%, As 16%; stretches Al–As"}, {"frequency_cm-1": 347, "symmetry": "T2", "allowed_in": "Raman and infrared", "gruneisen_parameter": 1.11, "slope_cm-1_per_GPa": 5.4, "kinetic_energy_and_motion": "Al 77%, As 17%; stretches Al–As"}, {"frequency_cm-1": 373, "symmetry": "E", "allowed_in": "Raman", "gruneisen_parameter": 1.03, "slope_cm-1_per_GPa": 5.4, "kinetic_energy_and_motion": "Al 100%; stretches Al–As"}, {"frequency_cm-1": 395, "symmetry": "A1", "allowed_in": "Raman", "gruneisen_parameter": 0.82, "slope_cm-1_per_GPa": 4.6, "kinetic_energy_and_motion": "Al 100%; stretches Al–Sb"}], "bulk_modulus_GPa": 71}, "structure": {"cell": {"a": 5.79}, "sites": [["Al", "4e", 0.2591, 0.2591, 0.2591], ["Sb", "1a", 0, 0, 0], ["As", "3c", 0, 0.5, 0.5]], "relaxed_in": "r²SCAN+rVV10", "starting_structure": "an ordered model of a disordered alloy, made by putting other elements into a structure from the Materials Project or the Crystallography Open Database and relaxing it with the learned potential PET-OMat"}, "ground_state": {"method": "r²SCAN+rVV10", "program": "dft", "energy_above_hull_meV_per_atom": 30, "magnetic_order": "none"}, "notes_on_the_results": {"notes": ["A separate calculation of its harmonic spectrum, by frozen waves, found no imaginary mode at its own wavevectors."]}, "run_times": {"this_property": ["r²SCAN+rVV10 relaxation in a fixed cell, 3 runs (8 atoms, 256 k-points): from 13 s (2 steps) to 20 s (3 steps) on 4 vCPUs (AMD EPYC), summing to 48 s.", "r²SCAN+rVV10 finite-difference Γ-point phonons with their ground state, 3 runs (8 atoms, 108 k-points): 16 to 25 s each on 16 vCPUs (AMD EPYC), summing to 58 s.", "Together these used 19 vCPU-minutes."]}}